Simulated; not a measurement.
{"formula": "LaYTe2", "space_group": "R3m", "property": "optical response and colour of a metal", "method": {"name": "r²SCAN+rVV10", "program": "dft", "known_error": "In our tests on 21 metals, its reflectance near 633 nm missed the measured one by 4 percentage points in the median, but by 19 to 28 in copper, TiN and AuAl₂, and in an earlier test by 38 in VN."}, "notes": ["The spectrum is that of independent particles, without local fields or spin–orbit coupling. The free electrons' damping isn't calculated, but taken as 0.1 eV. The transitions between bands are smeared by 0.1 eV, and their lifetimes, which would smooth peaks and dips, are left out.", "A reflectance is a flat surface's at normal incidence, and the colour is that of its mirror reflection in daylight. They and ε are means over polarisations. The film is free-standing and has that mean ε, and the sunlight is AM1.5G. The sphere is far smaller than the wavelength, and a value for a range is a mean over photon energy. The dip is the lowest clear local minimum from 390 to 750 nm, and its place is only rough.", "r²SCAN+rVV10 misplaces the f levels of La, so the transitions from or to them are unreliable.", "The lowest plasmon is taken as the first energy at which ε₁ rises through zero with an ε₂ under 2, or under 5 if that zero is sharp. The strongest peak of energy loss can lie far higher. Over 8 eV ε₁ often grazes zero, so the plasmon can be many eV wide, and another zero could have counted. Its energy hasn't been tested against measurement."], "structure": {"cell": {"a": 4.331, "c": 23.245}, "sites": [["La", "3a", 0, 0, 0], ["Y", "3a", 0, 0, 0.1745], ["Te", "3a", 0, 0, 0.5808], ["Te", "3a", 0, 0, 0.7599]], "relaxed_in": "r²SCAN+rVV10", "starting_structure": "a calculated one from the Alexandria database"}, "values": {"unscreened_plasma_energy_of_free_electrons_eV": 1.93, "least_unscreened_plasma_energy_over_polarisations_eV": 1.63, "polarisation_of_plasmon_and_onset": "across c", "lowest_plasmon_eV": 14.94, "interband_onset_eV": null, "reflectance_percent": {"450 nm": 17, "550 nm": 20, "633 nm": 25, "650 nm": 28}, "permittivity_at_633_nm": {"ε1": 0.58, "ε2": 3.9}, "dip_in_reflectance": {"wavelength_nm": 460, "reflectance_percent": 16}, "interband_ε2": {"0.5 eV": 41, "0.75 eV": 57, "1 eV": 34, "1.25 eV": 17, "1.5 eV": 6.9, "2 eV": 3.9, "3 eV": 4.0, "5 eV": 9.9}, "colour_CIELAB": {"L*": 52, "a*": 4, "b*": 4, "C*": 6}, "sunlight_absorbed_by_an_opaque_piece_percent": 55, "daylight_through_a_10_nm_film_percent": 67, "width_of_hyperbolic_range_eV": 0.0, "absorption_of_a_small_sphere_in_water_um2_per_um3": {"400 to 700 nm": 17, "700 to 1350 nm": 14}, "mean_interband_ε2_from_800_to_2500_nm": 33}, "ground_state": {"method": "r²SCAN+rVV10", "program": "dft", "energy_above_hull_meV_per_atom": 14, "magnetic_order": "none"}, "notes_on_the_results": {"notes": ["The free electrons' plasma energy is 1.93 eV (2.1 across c and 1.6 along c). The plasmon is given for light polarised across c, where the crystal conducts best. That polarisation's ε₁ first rises through zero at 0.27 eV, but with an ε₂ of 23 that is too damped to count as a plasmon. The lowest zero that is sharp, or has little loss, is the plasmon at 14.94 eV.", "Up to 8 eV, the mean ε₂ of the transitions between bands has local peaks of 59 at 0.7 eV and 9.8 at 5.2 eV. For light polarised across c, the ε₂ of the transitions between bands is already over 1 at 0.3 eV, the lowest energy that is looked at, so no onset is given. A clear window, in which it stays under 1 just above the plasmon, is looked for only where the plasmon lies under 5 eV.", "Between 0.5 and 5 eV, a small sphere of it in water absorbs with its most prominent peak at 1.72 eV, where its cross-section for each volume is 38 μm² per μm³ and ε is −2.9 + 4.7i for the polarisation that absorbs most. The sphere's plasmon needs ε₁ near −3.5 and a small ε₂.", "From 5.75 eV to 6.14 eV, ε₁ is negative for one polarisation and positive for another, and that is the widest of several such stretches. But to count as hyperbolic it has to be larger in size than ε₂ in both, and no such range is 0.05 eV wide. Within that stretch it comes nearest at 5.96 eV, where ε is 0.43 + 7.2i across c and −0.43 + 8.3i along c."]}, "run_times": {"this_property": ["r²SCAN+rVV10 single point with independent-particle optics (4 atoms, 500 k-points, 80 bands, k·p interpolation between the k-points): 48 s on 4 vCPUs (Intel Xeon)."]}}